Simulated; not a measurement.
{"material": "amorphous SiO₂/largely crystalline HfO₂ with an oxide layer of 75% Mg and 25% Sc", "family": "dipole layers between amorphous silica and largely crystalline hafnia", "design": {"dopant": "Mg", "codopant": "Sc", "share": 25}, "added_cations_1e14_per_cm2": {"Mg": 5.44, "Sc": 1.81}, "method": "Learned potentials made this structure. NEP89 quenched the two films, and PET-MAD relaxed them, and then, with every mass set to 25 u, melted the middle of the stack at 5000 K, held it at 3200 K for 4.5 ps, cooled it to 1400 K in 9 ps and then to 100 K, and relaxed it. r²SCAN at 500 eV (PAW, Γ point, dipole correction) then relaxed it for up to 12 steps, towards 0.12 eV/Å. Atoms tagged 0 stayed where the potentials put them, and those tagged 2 moved as one body. The undoped stacks' and crystalline oxides' values were calculated beforehand in the DFT code, with the same PAW files. A threshold shift is the vacuum step of a blank, which is the same stack with a layer of HfO₂, less this stack's.", "check_against_measurements": "This method missed its check: for six elements, differences between mean shifts were 0.32 V off, where 0.25 was allowed and predicting no change gives 0.44. That supports a large change's direction, and not its size. The other quantities are unchecked. Measured with Sc alone, in other stacks: −0.05 V for a whole film of its oxide, with fixed charge taken out (Adachi et al., ECS Transactions 11(4), 157, 2007).", "limits": "There is no silicon channel, gate metal or fixed charge, and the layer was put at the interface by hand. The potentials have no explicit long-range electrostatics. PET-MAD's energies favour large dipoles more than r²SCAN's do, so it probably exaggerates differences between layers. The slab's free faces can set its gap. The melt's height is fixed by an assumed volume for each oxide, which the added thickness mostly repeats.", "note": "This is one small glass. Its step scatters from glass to glass by 0.6 to 1.2 V, depending on the layer, so only the mean of many is a prediction. A state's shares are as the DFT code divides it among the atoms, and another division would give other shares.", "zero_of_the_shifts": "The blank only adds HfO₂ to HfO₂, which should shift nothing, yet its vacuum step lies 0.26 ± 0.05 V from that of the stack with no layer, for an unknown cause. So the zero of these shifts is unsure by about that much, and those from the blank were mostly more negative than the measured ones.", "threshold_shift_of_all_cells_V": {"mean": -0.385, "standard_error": 0.079, "cells": 128, "mean_from_the_stack_with_no_layer": -0.121}, "r2SCAN": {"vacuum_step_hafnia_less_silica_eV": -1.117, "slab_gap_eV": 4.047, "highest_filled_state_shares": {"Si": 0.02, "O": 0.95, "Hf": 0.0, "Sc": 0.02, "Mg": 0.01}, "lowest_empty_state_shares": {"Si": 0.0, "O": 0.39, "Hf": 0.61, "Sc": 0.0, "Mg": 0.0}, "threshold_shift_V": -0.736, "largest_force_left_eV_per_angstrom": 0.077, "dopants": {"Mg": {"effective_coordination_number": 4.47, "oxygen_bond_angstrom": 2.039, "share_of_its_oxygens_on_Si": 0.5, "share_of_its_oxygens_on_Hf": 0.69}, "Sc": {"effective_coordination_number": 4.08, "oxygen_bond_angstrom": 2.048, "share_of_its_oxygens_on_Si": 0.44, "share_of_its_oxygens_on_Hf": 0.56}}, "Si_O_Si_bridges": 42, "oxygens_on_one_Si": 12, "O_O_bonds": 0}, "structure_from_the_learned_potentials": {"cell_angstrom": [10.5, 10.5, 28.0], "elements": "Si Si Si O O O O O Si O O O O O O O O O Si O Si O O O Si O O O O O Si O Si O O Si Si O Si Si Si O O O Si O O O Si O O Si O Si Si O O O O O O O O Si O O O Si Si O Si Si Hf O O Hf Hf O Hf O O O O O O Hf O Hf O Hf Hf O O Hf Hf O O O O Hf O O Hf O O O O Hf Hf Hf O Hf O O O O O Hf O O O O O Hf O Hf Hf O Hf O O O Hf O Hf O O O O O Hf O O O O O Sc O Mg O O O Mg Mg O Mg O Mg Mg Sc O", "tags": "10100011001001011011010010101011010110001111011001101101000110010101100012212221222112122222121212221112112111221111212111212122111122222121112111111111111111111", "positions_angstrom": [[4.476, 8.248, 11.277], [5.356, 6.507, 5.944], [5.435, 1.89, 9.295], [4.18, 5.397, 5.783], [1.628, 4.806, 5.711], [1.114, 8.47, 7.878], [5.047, 3.037, 10.359], [5.233, 4.347, 12.77], [8.049, 5.33, 6.155], [6.78, 2.412, 8.608], [0.488, 4.577, 14.796], [6.089, 2.103, 6.092], [2.906, 4.525, 8.007], [0.123, 1.921, 13.138], [0.042, 10.028, 6.079], [6.415, 2.41, 15.084], [6.541, 5.426, 11.002], [6.75, 5.894, 5.35], [2.907, 5.587, 9.25], [5.376, 9.342, 12.145], [1.043, 8.726, 6.286], [5.37, 7.9, 9.965], [2.514, 9.02, 5.726], [9.442, 9.755, 8.412], [0.471, 1.615, 9.653], [4.476, 9.098, 7.63], [3.164, 8.93, 10.63], [7.927, 3.803, 6.664], [9.807, 1.15, 10.757], [8.487, 1.21, 6.861], [0.293, 4.612, 10.433], [1.82, 0.769, 9.942], [0.017, 8.71, 9.036], [8.089, 1.745, 12.89], [3.513, 2.834, 6.07], [9.493, 1.056, 12.42], [6.883, 1.392, 13.906], [0.571, 7.324, 5.625], [4.574, 1.642, 6.443], [4.758, 7.742, 8.464], [2.802, 0.547, 13.276], [5.585, 1.43, 12.888], [5.722, 0.586, 10.237], [3.57, 10.177, 14.313], [0.358, 5.767, 6.064], [0.806, 3.152, 9.967], [0.658, 9.102, 10.481], [5.62, 6.753, 7.526], [9.351, 6.058, 8.59], [1.452, 5.655, 9.976], [9.348, 4.928, 9.748], [4.083, 9.208, 6.049], [3.938, 5.239, 10.432], [2.684, 6.673, 13.317], [9.804, 0.37, 7.283], [9.616, 7.429, 9.391], [4.896, 7.964, 5.324], [0.142, 5.61, 7.685], [4.504, 1.344, 8.048], [6.949, 10.351, 14.427], [2.969, 7.058, 14.87], [0.369, 1.413, 7.988], [4.37, 0.25, 5.625], [5.232, 4.501, 11.138], [9.456, 5.36, 5.329], [1.562, 10.187, 12.526], [3.315, 7.041, 8.63], [2.041, 10.033, 10.94], [5.153, 0.418, 11.719], [8.207, 6.273, 7.476], [3.06, 4.377, 6.384], [7.349, 2.369, 7.072], [6.435, 7.628, 17.055], [9.976, 5.147, 22.619], [6.48, 7.954, 22.675], [8.294, 10.136, 18.413], [1.23, 9.105, 22.244], [9.978, 10.397, 22.62], [8.227, 3.855, 22.248], [0.95, 3.504, 17.552], [1.228, 7.635, 20.853], [1.227, 5.111, 20.661], [2.977, 5.148, 22.615], [9.372, 10.021, 12.999], [2.739, 2.123, 13.653], [2.978, 1.272, 21.145], [2.896, 9.137, 18.115], [8.23, 9.104, 22.248], [6.475, 2.705, 22.676], [6.477, 1.268, 21.15], [1.228, 3.855, 22.243], [8.226, 2.384, 20.862], [3.178, 3.86, 18.622], [2.979, 6.522, 21.145], [8.023, 4.96, 18.54], [4.736, 10.361, 20.662], [1.273, 0.997, 16.972], [2.979, 7.958, 22.67], [4.734, 5.112, 20.663], [4.728, 3.855, 22.245], [8.13, 6.243, 17.016], [2.964, 1.042, 19.036], [1.289, 10.271, 18.544], [8.229, 7.634, 20.859], [9.96, 0.944, 19.04], [6.594, 1.041, 18.923], [8.227, 5.108, 20.665], [1.232, 3.533, 13.368], [9.882, 7.321, 17.087], [2.792, 2.402, 17.279], [4.731, 7.636, 20.857], [9.976, 1.269, 21.148], [6.502, 9.03, 18.568], [6.462, 6.336, 19.015], [4.968, 9.035, 16.593], [6.163, 3.896, 18.157], [8.227, 10.359, 20.665], [6.743, 2.203, 17.175], [6.478, 5.145, 22.622], [9.946, 5.974, 18.896], [2.686, 5.024, 13.359], [2.99, 6.355, 19.085], [1.226, 10.361, 20.661], [8.298, 8.725, 14.448], [9.981, 7.957, 22.671], [4.708, 10.234, 18.337], [4.732, 9.105, 22.246], [1.226, 2.384, 20.854], [1.395, 5.12, 18.582], [1.308, 6.43, 17.007], [8.306, 0.918, 16.91], [4.77, 6.406, 16.979], [6.48, 6.519, 21.149], [4.729, 2.386, 20.856], [9.977, 6.52, 21.147], [6.479, 10.395, 22.624], [2.98, 10.398, 22.614], [8.513, 3.337, 17.592], [2.976, 2.708, 22.669], [4.004, 7.195, 12.408], [4.674, 5.222, 18.566], [4.71, 1.382, 17.133], [9.978, 2.707, 22.673], [10.196, 8.923, 18.284], [8.209, 4.978, 13.773], [9.93, 7.573, 15.106], [9.85, 5.947, 13.696], [8.244, 8.768, 16.649], [5.202, 9.243, 14.63], [0.138, 4.629, 12.04], [8.632, 7.474, 12.858], [3.342, 3.661, 15.818], [2.214, 5.288, 15.538], [3.261, 7.757, 16.72], [3.538, 0.638, 11.739], [10.032, 2.111, 17.375], [1.218, 7.158, 12.826], [10.463, 8.535, 12.297], [4.445, 3.26, 14.193], [6.876, 5.932, 12.935], [6.583, 7.683, 14.787]]}, "structure_after_r2SCAN": {"cell_angstrom": [10.5, 10.5, 28.0], "elements": "Si Si Si O O O O O Si O O O O O O O O O Si O Si O O O Si O O O O O Si O Si O O Si Si O Si Si Si O O O Si O O O Si O O Si O Si Si O O O O O O O O Si O O O Si Si O Si Si Hf O O Hf Hf O Hf O O O O O O Hf O Hf O Hf Hf O O Hf Hf O O O O Hf O O Hf O O O O Hf Hf Hf O Hf O O O O O Hf O O O O O Hf O Hf Hf O Hf O O O Hf O Hf O O O O O Hf O O O O O Sc O Mg O O O Mg Mg O Mg O Mg Mg Sc O", "tags": "10100011001001011011010010101011010110001111011001101101000110010101100012212221222112122222121212221112112111221111212111212122111122222121112111111111111111111", "positions_angstrom": [[4.539, 8.237, 11.222], [5.356, 6.507, 5.944], [5.442, 1.871, 9.284], [4.18, 5.397, 5.783], [1.628, 4.806, 5.711], [1.114, 8.47, 7.878], [5.044, 2.999, 10.356], [5.324, 4.341, 12.705], [8.049, 5.33, 6.155], [6.78, 2.412, 8.608], [0.609, 4.498, 14.691], [6.089, 2.103, 6.092], [2.906, 4.525, 8.007], [0.18, 1.858, 13.073], [0.042, 10.028, 6.079], [6.589, 2.377, 14.928], [6.592, 5.393, 10.891], [6.75, 5.894, 5.35], [2.925, 5.582, 9.242], [5.425, 9.328, 12.106], [1.043, 8.726, 6.286], [5.436, 7.903, 9.923], [2.514, 9.02, 5.726], [9.442, 9.755, 8.412], [0.54, 1.606, 9.618], [4.476, 9.098, 7.63], [3.225, 8.921, 10.591], [7.927, 3.803, 6.664], [9.873, 1.117, 10.681], [8.487, 1.21, 6.861], [0.324, 4.587, 10.382], [1.889, 0.759, 9.904], [0.017, 8.71, 9.036], [8.138, 1.677, 12.71], [3.513, 2.834, 6.07], [9.567, 1.002, 12.321], [6.98, 1.322, 13.77], [0.571, 7.324, 5.625], [4.574, 1.642, 6.443], [4.758, 7.742, 8.464], [2.854, 0.475, 13.257], [5.625, 1.412, 12.827], [5.75, 0.551, 10.191], [3.659, 10.075, 14.238], [0.358, 5.767, 6.064], [0.878, 3.141, 9.924], [0.712, 9.1, 10.448], [5.62, 6.753, 7.526], [9.351, 6.058, 8.59], [1.472, 5.65, 9.963], [9.369, 4.903, 9.722], [4.083, 9.208, 6.049], [3.979, 5.213, 10.387], [2.79, 6.59, 13.169], [9.804, 0.37, 7.283], [9.623, 7.426, 9.393], [4.896, 7.964, 5.324], [0.142, 5.61, 7.685], [4.504, 1.344, 8.048], [7.036, 10.283, 14.275], [3.11, 6.967, 14.708], [0.369, 1.413, 7.988], [4.37, 0.25, 5.625], [5.286, 4.483, 11.077], [9.456, 5.36, 5.329], [1.618, 10.139, 12.491], [3.315, 7.041, 8.63], [2.095, 10.019, 10.902], [5.178, 0.397, 11.668], [8.207, 6.273, 7.476], [3.06, 4.377, 6.384], [7.349, 2.369, 7.072], [6.614, 7.52, 16.887], [10.185, 5.034, 22.357], [6.688, 7.841, 22.412], [8.494, 10.044, 18.166], [1.438, 8.992, 21.981], [10.187, 10.284, 22.358], [8.436, 3.742, 21.986], [1.161, 3.397, 17.312], [1.437, 7.522, 20.59], [1.435, 4.998, 20.399], [3.186, 5.035, 22.352], [9.451, 9.968, 12.888], [2.804, 2.04, 13.665], [3.187, 1.159, 20.882], [3.085, 9.032, 17.919], [8.439, 8.991, 21.985], [6.684, 2.592, 22.413], [6.686, 1.155, 20.888], [1.436, 3.742, 21.98], [8.434, 2.271, 20.599], [3.363, 3.735, 18.436], [3.188, 6.409, 20.882], [8.228, 4.865, 18.282], [4.945, 10.248, 20.4], [1.491, 0.891, 16.701], [3.188, 7.845, 22.408], [4.942, 4.999, 20.401], [4.937, 3.742, 21.983], [8.328, 6.149, 16.765], [3.156, 0.948, 18.778], [1.486, 10.178, 18.286], [8.437, 7.522, 20.596], [10.165, 0.852, 18.774], [6.807, 0.939, 18.678], [8.436, 4.995, 20.402], [1.319, 3.46, 13.265], [10.075, 7.227, 16.861], [2.996, 2.303, 17.065], [4.939, 7.523, 20.594], [10.184, 1.156, 20.885], [6.692, 8.934, 18.376], [6.65, 6.24, 18.751], [5.146, 8.913, 16.407], [6.387, 3.802, 17.924], [8.436, 10.246, 20.403], [6.958, 2.113, 16.971], [6.686, 5.032, 22.359], [10.142, 5.875, 18.647], [2.764, 4.941, 13.187], [3.198, 6.248, 18.81], [1.435, 10.248, 20.398], [8.404, 8.657, 14.277], [10.19, 7.844, 22.408], [4.904, 10.133, 18.105], [4.94, 8.992, 21.983], [1.434, 2.271, 20.591], [1.593, 5.011, 18.342], [1.485, 6.346, 16.791], [8.508, 0.817, 16.651], [4.97, 6.287, 16.732], [6.688, 6.406, 20.886], [4.937, 2.273, 20.593], [10.186, 6.407, 20.884], [6.687, 10.282, 22.361], [3.188, 10.285, 22.351], [8.736, 3.234, 17.377], [3.185, 2.595, 22.406], [4.12, 7.132, 12.302], [4.864, 5.082, 18.301], [4.919, 1.28, 16.908], [10.187, 2.594, 22.41], [10.393, 8.842, 18.019], [8.266, 4.946, 13.703], [10.085, 7.532, 14.895], [9.927, 5.861, 13.566], [8.386, 8.675, 16.445], [5.309, 9.13, 14.45], [0.171, 4.555, 11.984], [8.768, 7.401, 12.693], [3.601, 3.645, 15.693], [2.396, 5.193, 15.351], [3.434, 7.623, 16.562], [3.569, 0.62, 11.708], [10.244, 2.01, 17.097], [1.346, 7.091, 12.674], [10.582, 8.471, 12.257], [4.617, 3.145, 14.063], [6.95, 5.915, 12.847], [6.706, 7.589, 14.538]]}, "run_times": ["melt and quench of 2 cells with the learned potential PET-MAD, 64 runs (161 atoms): 1,972 to 5,791 s each on 4 vCPUs (AMD EPYC, Intel Xeon).", "r²SCAN relaxation, 128 runs (161 atoms): 85 to 767 s each on 16 vCPUs (AMD EPYC, Intel Xeon).", "HSE06 single point, 4 runs (161 atoms): 411 to 1,130 s each on 16 vCPUs (AMD EPYC, Intel Xeon)."]}